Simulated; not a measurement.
{"formula": "K2GeSe2S", "space_group": "P-1", "property": "spin–orbit splittings at the band edges", "method": {"name": "r²SCAN with spin–orbit coupling", "program": "dft", "known_error": "In our tests on 11 semiconductors with no atom heavier than tellurium, r²SCAN's split-off energies were typically 5% under the measured ones (in Carrier and Wei, arXiv:cond-mat/0403409), while its gaps are usually too narrow, and its spin splittings have had only one test against measurement (Sakano et al., arXiv:1205.3005)."}, "notes": ["The bands, and so the gap, were made self-consistent with spin–orbit coupling, with no atom moved.", "The crystal has an inversion, which with time reversal keeps every level twofold, so no band's spins are split.", "Coordinates of k are in the reciprocal axes of the conventional cell.", "The remaining notes are on the crystal's structure and ground state.", "The gap in r²SCAN+rVV10 is typically 20 to 30% too narrow, by our tests."], "values": {"r²SCAN_gap_without_the_coupling_eV": 2.35, "r²SCAN_gap_with_the_coupling_eV": 2.33, "valence_top_at": "zone-boundary point k = (0, 0.5, 0.5)", "conduction_bottom_at": "zone-boundary point k = (0, 0.5, 0)", "valence_spin_splitting_meV": 0, "valence_spin_splitting_coefficient_α_eV_Å": 0, "conduction_spin_splitting_meV": 0, "conduction_spin_splitting_coefficient_α_eV_Å": 0}, "structure": {"cell": {"a": 6.742, "b": 7.372, "c": 8.337, "alpha": 75.33, "beta": 71.61, "gamma": 66.89}, "sites": [["K", "2i", 0.0967, 0.1968, 0.1313], ["K", "2i", 0.3444, 0.5561, 0.3154], ["Ge", "2i", 0.3666, 0.0552, 0.6827], ["Se", "2i", 0.163, 0.3809, 0.721], ["Se", "2i", 0.3758, 0.8108, 0.9171], ["S", "2i", 0.2822, 0.9622, 0.4749]], "relaxed_in": "r²SCAN+rVV10", "starting_structure": "a calculated one from the Open Quantum Materials Database"}, "ground_state": {"method": "r²SCAN+rVV10", "program": "dft", "energy_above_hull_meV_per_atom": 0, "magnetic_order": "none"}, "notes_on_the_results": {"notes": ["Without the coupling, neither edge is a threefold level that lies clear of the other bands, so no split-off energy is given."]}, "run_times": {"this_property": ["r²SCAN single point (12 atoms, 36 k-points): 18 s on 4 vCPUs (Intel Xeon).", "r²SCAN single point (12 atoms, 120 k-points): 8 s on 16 vCPUs (Intel Xeon).", "r²SCAN single point with band energies, 2 runs (12 atoms, 36 k-points): 11 s (bands at 132 k-points) and 11 s (bands at 59 k-points) on 16 vCPUs (Intel Xeon).", "r²SCAN+SOC single point with band energies (12 atoms, 36 k-points, with a search for the band edges over many further k-points): 22 s on 16 vCPUs (Intel Xeon).", "Together these used 15 vCPU-minutes."]}}